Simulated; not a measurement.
{"material": "amorphous Sr₀.₈Hf₀.₂O₁.₂ on InGaP₂", "family": "amorphous insulators on silicon, germanium and other cubic channels", "design": {"channel": "InGaP2", "host": "Sr", "guest": "Hf", "share": 0.2, "nitrogen": 0}, "what": "one cell of amorphous Sr₀.₈Hf₀.₂O₁.₂", "formula": "Hf9Sr36O54", "method": "Quenched from the melt with the learned potential PET-MAD, which also gave the vibrations, and relaxed with its cell in r²SCAN (our DFT code). The gap with vibrations is from one snapshot, so its difference from the gap at rest is noisy. A gap is at Γ. It passes over one filled level for every 20 anions, and up to as many empty ones that are spread over fewer than ten atoms. Our DFT code is version 0.2.0, and VASP is version 6.6.1, in our patched build r10. PET-MAD gives forces in two ways, as the gradient of its energy and by a quicker direct prediction, which needn't agree with it. This cell was quenched with the gradient, and the glasses in the method's own check against measurements with the direct forces. The optical permittivity is from r²SCAN in VASP.", "check_against_measurements": {"summary": "This method failed its check, against internal photoemission from one group on 12 channels and photoemission from seven groups on silicon. Between channels, a change in the insulator's conduction edge over the channel's valence edge was 0.68 eV off (root mean square), where 0.5 was allowed and predicting no change gives 0.70. A change of insulator was 0.69 eV off for electrons, against 0.64, and 0.87 for holes, against 0.92. Without silica, both were about twice as far off as predicting no change. Against internal photoemission, the conduction edges of insulators other than silica lay 0.5 eV too low on silicon, on average, and 0.5 eV too high on germanium. Barriers for holes were 0.7 eV too high on average, and Al₂O₃'s and HfO₂'s on silicon 0.9 to 2.3 eV too high. Nine of the alloy channels weren't compared, SiGe among them. The channel's gap, which the barrier for electrons subtracts, is unchecked, as are the density, the permittivity and the bonds.", "properties": {}}, "caveats": ["By our own rule, a cell is partly crystallised if its cations' strongest Bragg peak is over half a perfect crystal's. Glassy ones have 0.15 to 0.4 of it, and some lie between.", "The hybrid's gaps of these glasses can miss those of real films by about 2 eV either way. Silica's is 9.9 eV against a measured 8.9 (Afanas'ev and Stesmans, 2000)."], "quench_ps": 13.8, "partly_crystallised": false, "density_g_cm3": 5.184, "optical_permittivity_zz": 3.3, "gap_ev": {"r2scan": 3.067, "hse06": 4.024, "dielectric_dependent_pbe0": 5.206, "dielectric_dependent_pbe0_with_vibrations": 5.031}, "cations": {"Hf": {"anions_around": 5.111, "median_bond_angstrom": 2.03}, "Sr": {"anions_around": 5.639, "median_bond_angstrom": 2.544}}, "largest_force_left_ev_angstrom": 0.041, "structure_from_learned_potential": {"lattice_angstrom": [[12.157, 0.0, 0.0], [0.0, 12.157, 0.0], [0.0, 0.0, 12.157]], "sites_fractional": [["Sr", 0.0395, 0.1581, 0.4173], ["Sr", 0.1066, 0.3815, 0.6806], ["O", 0.8853, 0.8304, 0.5513], ["Hf", 0.9327, 0.3946, 0.2003], ["Hf", 0.982, 0.6893, 0.854], ["O", 0.2523, 0.6013, 0.3694], ["Sr", 0.3013, 0.7986, 0.412], ["Hf", 0.4252, 0.0158, 0.8532], ["O", 0.1354, 0.1243, 0.0243], ["O", 0.2093, 0.8416, 0.6086], ["Sr", 0.9389, 0.0895, 0.9806], ["O", 0.8335, 0.3279, 0.3177], ["Sr", 0.2684, 0.0372, 0.5581], ["Hf", 0.3798, 0.5289, 0.4559], ["O", 0.836, 0.7379, 0.8911], ["O", 0.4421, 0.9242, 0.501], ["O", 0.2105, 0.232, 0.5967], ["Sr", 0.8691, 0.4967, 0.6455], ["O", 0.3946, 0.891, 0.9518], ["O", 0.0674, 0.4173, 0.0614], ["Sr", 0.564, 0.1191, 0.5981], ["Sr", 0.6541, 0.4492, 0.0021], ["Sr", 0.9213, 0.1478, 0.6835], ["O", 0.0284, 0.7914, 0.7357], ["O", 0.7298, 0.2296, 0.6415], ["O", 0.394, 0.6635, 0.5536], ["O", 0.5021, 0.556, 0.353], ["O", 0.6278, 0.7154, 0.0418], ["Sr", 0.5458, 0.1944, 0.093], ["O", 0.7244, 0.443, 0.5109], ["Sr", 0.1878, 0.5292, 0.9375], ["O", 0.4389, 0.0658, 0.2023], ["Hf", 0.3593, 0.3033, 0.5656], ["O", 0.9645, 0.7922, 0.2361], ["Hf", 0.7776, 0.2904, 0.4863], ["Sr", 0.3118, 0.1938, 0.3047], ["Sr", 0.3885, 0.5272, 0.7278], ["Sr", 0.4302, 0.6845, 0.9835], ["O", 0.606, 0.2867, 0.9117], ["Sr", 0.2888, 0.0032, 0.0992], ["O", 0.2528, 0.3825, 0.8234], ["O", 0.7664, 0.4771, 0.8158], ["Sr", 0.9492, 0.656, 0.4], ["Sr", 0.5371, 0.0294, 0.3625], ["Sr", 0.6086, 0.9128, 0.0905], ["Sr", 0.6673, 0.6476, 0.8476], ["O", 0.7579, 0.6643, 0.3394], ["O", 0.8213, 0.4812, 0.1179], ["O", 0.4126, 0.172, 0.4782], ["O", 0.0097, 0.246, 0.8241], ["O", 0.5623, 0.9936, 0.7655], ["O", 0.6379, 0.7298, 0.672], ["O", 0.0099, 0.5204, 0.2712], ["O", 0.9341, 0.2921, 0.5385], ["O", 0.7131, 0.0812, 0.0477], ["O", 0.2915, 0.675, 0.8065], ["Sr", 0.3826, 0.461, 0.2048], ["Hf", 0.1285, 0.2713, 0.1063], ["O", 0.6807, 0.9506, 0.2597], ["O", 0.2935, 0.0118, 0.7642], ["Sr", 0.6909, 0.1232, 0.8573], ["O", 0.6908, 0.165, 0.4188], ["O", 0.3302, 0.3718, 0.3947], ["O", 0.0481, 0.0298, 0.5823], ["Sr", 0.7928, 0.1286, 0.2335], ["Sr", 0.2018, 0.1869, 0.8284], ["Sr", 0.9182, 0.3902, 0.9236], ["O", 0.4769, 0.4365, 0.5694], ["Sr", 0.8102, 0.6882, 0.1344], ["Sr", 0.1405, 0.664, 0.1739], ["O", 0.0141, 0.5355, 0.8066], ["O", 0.8539, 0.0236, 0.8139], ["O", 0.2001, 0.855, 0.2031], ["O", 0.9473, 0.0212, 0.3043], ["O", 0.2893, 0.2965, 0.1161], ["O", 0.2599, 0.4609, 0.5812], ["O", 0.556, 0.38, 0.1546], ["Sr", 0.6726, 0.4716, 0.2917], ["Sr", 0.7907, 0.86, 0.7258], ["O", 0.0272, 0.5475, 0.548], ["O", 0.508, 0.5209, 0.8805], ["Sr", 0.8109, 0.8676, 0.3645], ["O", 0.0957, 0.2848, 0.2664], ["Sr", 0.627, 0.6321, 0.4973], ["O", 0.4465, 0.2489, 0.6984], ["Sr", 0.1321, 0.4391, 0.4085], ["Sr", 0.2066, 0.8405, 0.8322], ["Sr", 0.4578, 0.8169, 0.6588], ["Hf", 0.0749, 0.9115, 0.2926], ["O", 0.3018, 0.5885, 0.0846], ["O", 0.4009, 0.1361, 0.9527], ["O", 0.1841, 0.0341, 0.3557], ["O", 0.9345, 0.2511, 0.102], ["Hf", 0.0437, 0.872, 0.5813], ["Sr", 0.4125, 0.3353, 0.9253], ["O", 0.0859, 0.8178, 0.4273], ["Sr", 0.1819, 0.644, 0.6233], ["Sr", 0.6152, 0.3746, 0.721], ["O", 0.084, 0.714, 0.9718]]}, "structure_after_r2scan": {"lattice_angstrom": [[12.228, -0.322, -0.006], [-0.322, 12.232, 0.077], [-0.006, 0.077, 12.056]], "sites_fractional": [["Sr", 0.0455, 0.1541, 0.42], ["Sr", 0.11, 0.3773, 0.6812], ["O", 0.8879, 0.8171, 0.548], ["Hf", 0.9304, 0.3969, 0.1975], ["Hf", 0.9834, 0.6769, 0.8565], ["O", 0.2574, 0.6047, 0.3645], ["Sr", 0.2999, 0.8036, 0.4148], ["Hf", 0.4178, 0.0253, 0.8544], ["O", 0.1274, 0.1268, 0.0304], ["O", 0.2084, 0.84, 0.6102], ["Sr", 0.9314, 0.0878, 0.9805], ["O", 0.8286, 0.3282, 0.3157], ["Sr", 0.2682, 0.0396, 0.5605], ["Hf", 0.3793, 0.5351, 0.4553], ["O", 0.8443, 0.7253, 0.9049], ["O", 0.4396, 0.9356, 0.5079], ["O", 0.2092, 0.2316, 0.5952], ["Sr", 0.8763, 0.4848, 0.6456], ["O", 0.391, 0.8971, 0.9522], ["O", 0.0622, 0.4183, 0.0617], ["Sr", 0.5557, 0.1197, 0.595], ["Sr", 0.6553, 0.4501, 0.9996], ["Sr", 0.9224, 0.1416, 0.6791], ["O", 0.0243, 0.7838, 0.7377], ["O", 0.7309, 0.2292, 0.6453], ["O", 0.3947, 0.6694, 0.5515], ["O", 0.506, 0.5573, 0.3542], ["O", 0.6295, 0.7228, 0.0361], ["Sr", 0.5575, 0.1934, 0.0908], ["O", 0.7279, 0.4365, 0.5112], ["Sr", 0.1898, 0.5256, 0.9394], ["O", 0.4385, 0.0744, 0.203], ["Hf", 0.3593, 0.306, 0.5624], ["O", 0.9611, 0.7939, 0.2342], ["Hf", 0.7799, 0.2869, 0.4855], ["Sr", 0.3163, 0.2005, 0.2996], ["Sr", 0.3897, 0.5256, 0.7303], ["Sr", 0.4318, 0.6904, 0.9774], ["O", 0.6077, 0.2855, 0.9115], ["Sr", 0.2865, 0.0095, 0.1003], ["O", 0.2559, 0.382, 0.8267], ["O", 0.767, 0.4824, 0.8131], ["Sr", 0.9476, 0.6529, 0.3981], ["Sr", 0.5372, 0.0301, 0.3599], ["Sr", 0.6096, 0.9121, 0.0875], ["Sr", 0.6687, 0.648, 0.8478], ["O", 0.7576, 0.6582, 0.3388], ["O", 0.8211, 0.4809, 0.1157], ["O", 0.4105, 0.1799, 0.474], ["O", 0.0049, 0.2434, 0.824], ["O", 0.5509, 0.0031, 0.7661], ["O", 0.6386, 0.7349, 0.6744], ["O", 0.0109, 0.5215, 0.2701], ["O", 0.9364, 0.2893, 0.5355], ["O", 0.7179, 0.0813, 0.044], ["O", 0.3014, 0.6767, 0.8053], ["Sr", 0.384, 0.469, 0.2043], ["Hf", 0.1191, 0.2732, 0.1091], ["O", 0.6781, 0.9495, 0.2612], ["O", 0.2835, 0.0172, 0.7703], ["Sr", 0.6924, 0.1259, 0.8479], ["O", 0.6923, 0.1591, 0.4217], ["O", 0.3289, 0.3774, 0.3932], ["O", 0.0471, 0.0211, 0.5858], ["Sr", 0.7985, 0.1249, 0.2356], ["Sr", 0.1984, 0.187, 0.834], ["Sr", 0.9132, 0.3837, 0.9227], ["O", 0.4782, 0.4452, 0.5709], ["Sr", 0.8114, 0.69, 0.1267], ["Sr", 0.1463, 0.6651, 0.1744], ["O", 0.0184, 0.5274, 0.8064], ["O", 0.8467, 0.0198, 0.8117], ["O", 0.199, 0.8576, 0.2043], ["O", 0.9489, 0.0175, 0.3062], ["O", 0.2789, 0.3085, 0.1134], ["O", 0.2613, 0.4631, 0.5803], ["O", 0.5484, 0.3798, 0.15], ["Sr", 0.6717, 0.4689, 0.2934], ["Sr", 0.8041, 0.8502, 0.7278], ["O", 0.0311, 0.5467, 0.546], ["O", 0.5088, 0.5214, 0.8847], ["Sr", 0.8084, 0.8611, 0.3618], ["O", 0.0892, 0.2868, 0.2691], ["Sr", 0.6308, 0.6234, 0.5033], ["O", 0.4437, 0.2474, 0.6941], ["Sr", 0.1308, 0.4409, 0.4062], ["Sr", 0.2091, 0.8351, 0.8333], ["Sr", 0.4636, 0.819, 0.6616], ["Hf", 0.0743, 0.9119, 0.2908], ["O", 0.3036, 0.5947, 0.0841], ["O", 0.3958, 0.1402, 0.9584], ["O", 0.1852, 0.0381, 0.3532], ["O", 0.9291, 0.2507, 0.1021], ["Hf", 0.045, 0.8643, 0.581], ["Sr", 0.4109, 0.339, 0.9406], ["O", 0.0878, 0.8172, 0.4255], ["Sr", 0.1866, 0.6421, 0.625], ["Sr", 0.6139, 0.3725, 0.7187], ["O", 0.0918, 0.7065, 0.9677]]}, "run_times": ["r²SCAN and HSE06 on the channel's crystal in our DFT code (8 atoms): 85 s on 16 vCPUs (Intel Xeon).", "melt and quench of the insulator on the channel with PET-MAD, 10 runs (232 atoms): 530 to 2,420 s each on 16 vCPUs (AMD EPYC, Intel Xeon).", "r²SCAN relaxation of the stack in our DFT code, 10 runs (232 atoms): 257 to 887 s each on 16 vCPUs (AMD EPYC, Intel Xeon).", "melt, quench and vibrations of the glass with PET-MAD, on its energy's gradient, 6 runs (99 atoms): 3,194 to 3,495 s each on 4 vCPUs (AMD EPYC).", "r²SCAN relaxation of the glass in our DFT code, 6 runs (99 atoms): 120 to 532 s each on 16 vCPUs (AMD EPYC).", "levels of the glass in our DFT code, once with HSE06 and twice with dielectric-dependent PBE0, 6 runs (99 atoms): 328 to 472 s each on 16 vCPUs (AMD EPYC)."]}